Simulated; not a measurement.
{"guest": "Sn", "face": "NiSi(010)", "about": "Sn in place of Ni, from the face inwards. That bears on whether it gathers at the face of a growing film of NiSi, or is buried in it. The face was cut from the crystal with a = 5.16, b = 3.36, c = 5.60 Å, with Ni and Si outermost.", "method": "Plane-wave PAW DFT in VASP 6.6.1, with its usual datasets at 450 eV. rev-vdW-DF2 made the structures, from the proposals of the learned potential PET-MAD. RPBE, BEEF-vdW and r²SCAN+rVV10 are single points on those, with all lengths scaled to each one's own lattice. The face is an ideal one, in a small cell with no other defect, and energies are electronic unless they say otherwise. The slab is Ni28Si28, 10.0 Å thick with its lowest 16 atoms held, in a cell of 0.58 nm² by 23.6 Å. Its k-mesh is 3×3 for structures and 5×5 for energies, which are extrapolated from a Gaussian smearing of 0.2 eV, and have a dipole correction. The slab's runs have no spin, and each state was tested for a magnet from one start in rev-vdW-DF2. Against rev-vdW-DF2's, lengths are +1.0% in RPBE, +0.5% in BEEF-vdW, -0.8% in r²SCAN+rVV10. The guest is counted from solid α-Sn, and the atom that it replaces from ferromagnetic solid Ni, which needn't be in equilibrium with this compound.", "search": "One Ni atom was replaced in each of 4 of its planes. At each site, PET-MAD relaxed 32 starts up to 1.5 Å off the site, and DFT the lowest one or two that stayed within 2.4 Å of it and left the other atoms on theirs. Any structure in which whole planes of the film had slid was set aside, even if lower, since these values are for the unfaulted film. The guest may be lower between the atoms, on top of the face, or where a neighbour has filled the site, none of which is sought here, and nor is any barrier.", "known_errors": ["Our check against measurements, mostly quoted ones, had only lone atoms in pure metals, with no halogen and only two on a lattice site. It added the interstitials' zero-point energies. For the deepest H's energy against the enthalpy of solution in the bulk, in 14 cases (H), rev-vdW-DF2 was off by a mean 0.11 eV (24% of their mean size), and by 21% in the changes between them, which met our mark. The first figure is 42% in RPBE, 52% in BEEF-vdW and 23% in r²SCAN+rVV10. For the face's state against the deepest, beside the enthalpy of segregation, in 15 cases (C, S, Si and H), rev-vdW-DF2 was off by a mean 0.29 eV (23% of their mean size), and by 56% in the changes between them, which missed our mark. The first figure is 25% in RPBE, 25% in BEEF-vdW and 30% in r²SCAN+rVV10. Those on a lattice site were off by 0.70 eV (50%) and 0.75 eV (79%), against measurements that we had marked beforehand as weak.", "In random samples, the differences between a case's states and tops moved by a mean 0.01 eV (1% of their mean size) and at most 0.10 eV, in 174 cases, with two more k-points each way in rev-vdW-DF2. Lone atoms' formation energies then moved by a mean 0.01 eV (1% of their mean size) and at most 0.14 eV, in 171 cases. The Bader charges' grid wasn't tested.", "Our DFT code, a second code with its own datasets, differed on the energies between states and tops by a mean 0.02 eV (1% of their mean size) and at most 0.14 eV, in 122 cases, and in r²SCAN+rVV10 by a mean 0.02 eV (1% of their mean size) and at most 0.15 eV, in 122 cases. It didn't repeat the formation energies.", "On lattice sites, a larger slab moved those differences in rev-vdW-DF2 by a mean 0.11 eV (13% of their mean size) and at most 0.53 eV, in 18 cases, and the formation energies by a mean 0.09 eV (5% of their mean size) and at most 0.59 eV, in 20 cases.", "Between the atoms, a larger slab moved those differences in rev-vdW-DF2 by a mean 0.08 eV (4% of their mean size) and at most 0.37 eV, in 9 cases, and the formation energies by a mean 0.05 eV (4% of their mean size) and at most 0.20 eV, in 9 cases.", "With three times the starts, on the same potential, 1 of 119 states and 1 of 15 tops were new or over 0.05 eV lower."], "sites": [{"site_under_the_outermost_atoms_Å": 0.1, "the_guest_lies": "beside or over the vacancy, rather than in it", "formation_energy_eV": {"rev-vdW-DF2": 0.26, "RPBE": 0.42, "BEEF-vdW": 0.32, "r²SCAN+rVV10": 0.28, "range": "0.16 eV, 50% of their mean size", "signs": "agree"}, "energy_over_that_at_5.0_Å_eV": {"rev-vdW-DF2": -3.72, "RPBE": -3.5, "BEEF-vdW": -3.62, "r²SCAN+rVV10": -3.92, "range": "0.42 eV, 11% of their mean size", "signs": "agree"}, "in_rev-vdW-DF2": {"move_off_the_site_Å": 1.29, "height_over_the_clean_face's_outermost_atoms_Å": 1.07, "nearest_neighbours_Å": {"Ni": [2.63, 2.72], "Si": [2.84, 2.94, 2.95, 3.17]}, "bader_charge_e": 0.36, "largest_move_of_a_film_atom_Å": 1.0, "it_and_its_neighbours_Å": "Sn 0.00 0.00 1.07; Ni -1.44 -1.87 -0.09; Ni 1.75 1.75 -0.08; Si 1.04 -2.51 0.27; Si 1.22 0.20 -1.60; Si -0.35 2.74 0.02; Si -1.76 -0.25 -1.56"}}, {"site_under_the_outermost_atoms_Å": 1.6, "outcome": "No minimum was found with the guest on that site. DFT's starts ended 2 with one of the film's atoms moved by over 1.5 Å."}, {"site_under_the_outermost_atoms_Å": 3.3, "the_guest_lies": "in the site", "formation_energy_eV": {"rev-vdW-DF2": 3.81, "RPBE": 3.77, "BEEF-vdW": 3.79, "r²SCAN+rVV10": 4.03, "range": "0.26 eV, 7% of their mean size", "signs": "agree"}, "energy_over_that_at_5.0_Å_eV": {"rev-vdW-DF2": -0.16, "RPBE": -0.15, "BEEF-vdW": -0.15, "r²SCAN+rVV10": -0.18, "range": "0.03 eV, 19% of their mean size", "signs": "agree"}, "in_rev-vdW-DF2": {"move_off_the_site_Å": 0.2, "height_over_the_clean_face's_outermost_atoms_Å": -3.13, "nearest_neighbours_Å": {"Si": [2.55, 2.63, 2.66, 2.67, 2.67, 2.72], "Ni": [2.61, 2.66, 2.73, 2.78]}, "bader_charge_e": 0.3, "largest_move_of_a_film_atom_Å": 0.52, "it_and_its_neighbours_Å": "Sn 0.00 0.00 -3.13; Si 2.54 0.20 -3.19; Ni -2.20 -1.40 -3.20; Si -0.35 1.71 -5.10; Si -0.69 -1.72 -1.22; Ni 1.25 2.35 -3.20; Si -0.70 -1.70 -5.07; Si -0.34 1.77 -1.16; Si -2.55 0.95 -3.20; Ni 1.66 -1.38 -1.46; Ni 1.63 -1.37 -4.91"}}, {"site_under_the_outermost_atoms_Å": 5.0, "the_guest_lies": "in the site", "formation_energy_eV": {"rev-vdW-DF2": 3.97, "RPBE": 3.92, "BEEF-vdW": 3.94, "r²SCAN+rVV10": 4.21, "range": "0.29 eV, 7% of their mean size", "signs": "agree"}, "in_rev-vdW-DF2": {"move_off_the_site_Å": 0.14, "height_over_the_clean_face's_outermost_atoms_Å": -4.85, "nearest_neighbours_Å": {"Si": [2.55, 2.62, 2.62, 2.65, 2.66, 2.71], "Ni": [2.62, 2.65, 2.72, 2.76]}, "bader_charge_e": 0.3, "largest_move_of_a_film_atom_Å": 0.43, "it_and_its_neighbours_Å": "Sn 0.00 0.00 -4.85; Si -2.54 -0.21 -4.86; Si 0.36 -1.72 -2.90; Ni 2.21 1.41 -4.86; Si 0.37 -1.71 -6.81; Si 0.69 1.71 -6.75; Ni -1.26 -2.34 -4.87; Si 0.72 1.72 -2.95; Si 2.54 -0.95 -4.87; Ni -1.63 1.39 -3.16; Ni -1.63 1.39 -6.58"}}], "doubts": ["Some of these results are doubtful; see the notes after them."], "notes_on_the_results": {"doubts": ["The state at 0.1 Å isn't the lowest that was found. A structure with one of the film's atoms moved by over 1.5 Å lies 0.05 eV lower, in rev-vdW-DF2 on the structures' mesh, and such structures weren't sought for themselves.", "The state at 3.3 Å isn't the lowest that was found. A structure with one of the film's atoms moved by over 1.5 Å lies 1.87 eV lower, in rev-vdW-DF2 on the structures' mesh, and such structures weren't sought for themselves."]}, "run_times": ["rev-vdW-DF2 single points on a crystal at several volumes in VASP, 3 runs (1 to 8 atoms): 356 to 1,259 s each on 16 vCPUs (AMD EPYC).", "RPBE single points on a crystal at several volumes in VASP, 3 runs (1 to 8 atoms): 39 to 200 s each on 16 vCPUs (AMD EPYC, Intel Xeon).", "BEEF-vdW single points on a crystal at several volumes in VASP, 3 runs (1 to 8 atoms): 380 to 592 s each on 16 vCPUs (AMD EPYC, Intel Xeon).", "r²SCAN+rVV10 single points on a crystal at several volumes in VASP, 3 runs (1 to 8 atoms): 106 to 719 s each on 16 vCPUs (AMD EPYC).", "a search with the learned potential PET-MAD, 5 runs (56 atoms): 44 to 83 s each on 16 vCPUs (AMD EPYC, Intel Xeon).", "rev-vdW-DF2 relaxation of a slab in VASP, with the learned potential PET-MAD choosing the steps, 11 runs (56 atoms): 355 to 2,498 s each on 16 vCPUs (AMD EPYC, Intel Xeon).", "rev-vdW-DF2 single point on a slab in VASP, with Bader's charges by critic2, 4 runs (56 atoms): 396 to 488 s each on 16 vCPUs (AMD EPYC, Intel Xeon).", "RPBE, BEEF-vdW and r²SCAN+rVV10 single points on a slab in VASP, 4 runs (56 atoms): 1,999 to 2,588 s each on 16 vCPUs (AMD EPYC, Intel Xeon).", "rev-vdW-DF2 test for spin in VASP, 4 runs (56 atoms): 919 to 2,652 s each on 16 vCPUs (AMD EPYC, Intel Xeon)."]}